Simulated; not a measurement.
{"formula": "Rb2NaInBi2", "space_group": "Ibam", "property": "Bader charges", "method": {"name": "r²SCAN+rVV10, with Bader's analysis of the density", "program": "our DFT code", "known_error": "In our tests on over 100 crystals, our DFT code's and VASP's mean charges of an element differed by 0.01 e in the median, and by about 0.3 e at most, in perchlorates, where our DFT code's match a calculation with all the electrons."}, "notes": ["A Bader charge is not an oxidation state: in a salt it's usually smaller, and in an alloy it also counts how the atoms share the space.", "Our own script averages the atoms' charges, and gives any maximum of the density on a bond between two like atoms of a non-metal or metalloid to those atoms.", "The values leave out spin–orbit coupling.", "The remaining notes are on the crystal's structure and ground state.", "The ground state's two gaps alone don't show whether spin–orbit coupling has inverted the bands.", "Without spin–orbit coupling, the gap in r²SCAN+rVV10 of a compound of Pb, Bi or Po can be far wider than the real one, as it is in PbTe and Bi₂Te₃.", "With spin–orbit coupling a gap in r²SCAN+rVV10 is usually too narrow, unless the bands are inverted, so it needn't be nearer the real one than the gap without."], "structure": {"cell": {"a": 7.336, "b": 16.797, "c": 7.371}, "sites": [["Rb", "8j", 0.2386, 0.1693, 0], ["Na", "4a", 0, 0, 0.25], ["In", "4b", 0.5, 0, 0.25], ["Bi", "8j", 0.2224, 0.3978, 0]], "relaxed_in": "r²SCAN+rVV10", "starting_structure": "a calculated one, made by putting other elements into a structure from the Materials Project or the Crystallography Open Database and relaxing it with the learned potential PET-OMat"}, "values": {"mean_charges_e": {"Rb": 0.72, "Na": 0.78, "In": 0.29, "Bi": -1.26}, "mean_basin_volumes_Å3": {"Rb": 33.4, "Na": 11.1, "In": 27.7, "Bi": 60.7}}, "ground_state": {"method": "r²SCAN+rVV10", "program": "our DFT code", "energy_above_hull_meV_per_atom": 0, "magnetic_order": "none"}, "run_times": {"this_property": ["Our DFT code, r²SCAN+rVV10 single point with Bader charges (12 atoms, 75 k-points): 42 s on 4 vCPUs (Intel Xeon)."]}}